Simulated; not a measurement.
{"property": "migration barrier, by several methods", "host": "ZnTe", "host_structure": "zinc-blende", "defect": "interstitial Co", "charge": 1, "unpaired_electrons": 2, "definition": "The highest point of the lowest path that was found on which the guest can travel without end in at least one direction, counted from the defect's lowest form (a form is a relaxed local minimum), at a fixed charge and spin. As for diffusion in equilibrium, the path needn't pass through that form, though a guest that starts there has to get out of it first. The guest may take a host atom's site while that atom stays beside it (within 3.3 Å for the lowest form, unless the path has a lower one, and about 4.7 Å on the way, or 0.3 Å more in the larger cell). It leaves out the energy to form the defect, and any trapping at others. That path is r²SCAN's, for travel in all three dimensions. A rough first look in r²SCAN tried the charges +3, +2, +1 and 0, and set aside +3, for which it had no lowest form that held its carriers. This one was taken as the lowest of the rest over part of the gap. It needn't be the stable one at a given Fermi level.", "in_every_method": "The structures are r²SCAN's, in fixed supercells on the host's r²SCAN lattice, and the other methods' values are at those. A method shares the doubts of those that it builds on. There is no zero-point, thermal or spin–orbit term, and the two functionals have no added dispersion term. The number of unpaired electrons is held. A charged cell has a uniform background, and no correction, which would nearly cancel in a barrier.", "check_against_measurements": "Only the two functionals were set against measurements of anything like this defect. The search can miss a lower form or path, which no later method would mend, and a measured barrier can include trapping or be along a harder direction.", "methods": [{"method": "r²SCAN", "program": "dft", "how": "Plane-wave PAW DFT, on the host's r²SCAN lattice, with the supercell fixed and all atoms free. Forms were relaxed from many starts and joined by climbing-image elastic bands, in r²SCAN at 420 eV, in 64 sites with 2×2×2 k-points. The search then went on from its low forms and hops in 128 sites with one mean-value k-point. In all it took 66 relaxations and 26 bands in r²SCAN. r²SCAN's barrier is from single points on the deciding structures, at 520 eV with 2×2×2 k-points. Those runs were made earlier, and aren't among the times below.", "known_error": "It missed 10 loosely measured barriers of interstitials, most in nitrides, by 0.43 eV on average (at worst 1.15 too low).", "doubts": ["Some of these results are doubtful; see the notes after them."], "barrier_eV": 0.35, "notes_on_the_results": {"doubts": ["The search reached its limit of time before it had tried every likely hop, so a lower path is likelier than usual."]}}, {"method": "HSE06", "program": "dft", "how": "r²SCAN's value, plus the change from r²SCAN to HSE06 in self-consistent single points, in 64 sites at 520 eV with 2×2×2 k-points.", "known_error": "With its own structures it did about as well as r²SCAN on those.", "barrier_eV": 0.36}, {"method": "RPA+ on r²SCAN's orbitals", "program": "dft", "how": "r²SCAN's value, plus the change from r²SCAN to exact exchange with random-phase correlation and a local short-range correction, evaluated once on r²SCAN's orbitals. That is for the whole cell of 64 sites at 500 eV, without the cores' correlation, at the one k-point (½, ½, 0).", "known_error": "It wasn't checked on this sort of defect, and was no nearer than r²SCAN to other guests' measured barriers. Another k-point moved its change by up to 0.24 eV in a test with a small gap, and by 0.03 or less in four others.", "barrier_eV": 0.32, "each_run_with_its_scf": ["80.4 minutes on 60 vCPUs, with 40 GiB", "69.1 minutes on 60 vCPUs, with 40 GiB"]}, {"method": "RPA+ on HSE06's orbitals", "program": "dft", "how": "HSE06's value, plus the change from HSE06 to exact exchange with random-phase correlation and a local short-range correction, evaluated once on HSE06's orbitals. That is for the whole cell of 64 sites at 500 eV, without the cores' correlation, at the one k-point (½, ½, 0).", "known_error": "It wasn't checked on this sort of defect, and was no nearer than r²SCAN to other guests' measured barriers. Other k-points moved its change by up to 0.05 eV in five hops in Si and Ge.", "barrier_eV": 0.32, "each_run_with_its_scf": ["110.9 minutes on 60 vCPUs, with 57 GiB", "48.9 minutes on 60 vCPUs, with 57 GiB"]}, {"method": "CCSD(T) embedded in RPA+", "program": "dft", "how": "The value in RPA+ on HSE06's orbitals, plus the change when coupled cluster with singles, doubles and perturbative triples replaces it for a region around the defect, in the same cell and at the same k-point. It keeps about 8 to 11 virtual natural orbitals for each occupied one, with an MP2 correction for more. The rest of the crystal stays in RPA+.", "known_error": "It wasn't checked on this sort of defect, and was no nearer than r²SCAN to other guests' measured barriers. A larger region or more virtual orbitals moved it by up to 0.03 eV in five simple closed-shell hops.", "why_null": "It wasn't run, since a region of whole shells, with all the nearest neighbours of the atoms that change, would have over about 33 occupied orbitals, the limit that was set for these machines' memory.", "barrier_eV": null}], "structures": {"about": "r²SCAN's places in the smaller cell, in Å, of the atoms near the change, at the minimum and then at the saddle, where like atoms are paired by nearness. The saddle needn't lie beside the minimum, so the arrows needn't show a single hop, and an atom's periodic image may be nearer to the guest than the place that is shown.", "unit_cell_ang": [[6.114, 0.0, 0.0], [0.0, 6.114, 0.0], [0.0, 0.0, 6.114]], "supercell_ang": [[0.0, 0.0, 12.228], [12.228, 0.0, 0.0], [0.0, 12.228, 0.0]], "atoms": ["Co 0.00 0.00 0.00 → -1.60 -1.43 1.16", "Te -3.03 0.01 0.01 → -3.18 0.15 -0.05", "Zn -1.56 -1.55 -1.56 → -1.51 -1.52 -1.48", "Te 0.02 -3.03 0.01 → 0.10 -3.13 0.01", "Zn -1.54 1.58 1.57 → -1.53 1.57 1.54", "Zn 1.58 -1.55 1.57 → 1.60 -1.55 1.53", "Zn 1.58 1.58 -1.56 → 1.54 1.54 -1.53", "Te 0.01 0.01 3.05 → -0.01 -0.02 3.04", "Te -3.05 -3.06 3.07 → -3.01 -3.03 3.04", "Zn -4.57 -1.54 1.55 → -4.61 -1.50 1.54", "Te 0.02 0.01 -3.04 → 0.01 0.00 -3.02", "Te 0.01 3.06 0.00 → 0.01 3.06 0.00", "Te 3.06 0.01 0.00 → 3.07 0.01 0.00", "Zn -1.53 -4.57 1.55 → -1.48 -4.64 1.53"]}, "run_times": ["r²SCAN single point, in the DFT code, 2 runs (65 atoms): 102 to 170 s each on 16 vCPUs (AMD EPYC).", "HSE06 single point, in the DFT code, 2 runs (65 atoms): 583 to 753 s each on 16 vCPUs (AMD EPYC).", "HSE06 single point, in the DFT code (65 atoms): 656 s on 60 vCPUs (Intel Xeon).", "RPA+ single point on r²SCAN's orbitals, in the DFT code, 2 runs (65 atoms): 4,149 to 4,823 s each on 60 vCPUs (Intel Xeon).", "RPA+ single point on HSE06's orbitals, in the DFT code, 2 runs (65 atoms): 2,936 to 6,656 s each on 60 vCPUs (AMD EPYC, Intel Xeon)."]}